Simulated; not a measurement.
{"formula": "Mg14NiAlO16", "space_group": "Pmmm", "property": "band gap", "method": {"name": "HSE06, without phonons or spin–orbit coupling", "program": "dft", "known_error": "In our tests on 44 magnetic insulators of 3d metals, HSE06 missed the measured gap, mostly an edge of absorption, by 0.7 eV on average, and was usually too wide."}, "notes": ["Excitations within a partly filled d shell can absorb light far below this gap.", "The remaining notes are on the crystal's structure and ground state.", "r²SCAN+U can choose the wrong magnetic order, or give one to a crystal that really has none."], "caution": "The crystal's structure or ground state is in some doubt; see the notes after the results.", "structure": {"cell": {"a": 4.169, "b": 8.341, "c": 8.534}, "sites": [["Mg", "1a", 0, 0, 0], ["Mg", "1c", 0, 0, 0.5], ["Mg", "2o", 0.5, 0.2537, 0], ["Mg", "2p", 0.5, 0.25, 0.5], ["Mg", "2s", 0.5, 0, 0.2481], ["Mg", "2t", 0.5, 0.5, 0.245], ["Mg", "4u", 0, 0.2534, 0.2458], ["Ni", "1e", 0, 0.5, 0], ["Al", "1g", 0, 0.5, 0.5], ["O", "1b", 0.5, 0, 0], ["O", "1d", 0.5, 0, 0.5], ["O", "1f", 0.5, 0.5, 0], ["O", "1h", 0.5, 0.5, 0.5], ["O", "2m", 0, 0.2439, 0], ["O", "2n", 0, 0.2606, 0.5], ["O", "2q", 0, 0, 0.254], ["O", "2r", 0, 0.5, 0.2883], ["O", "4v", 0.5, 0.2512, 0.2504]], "relaxed_in": "r²SCAN+U (U = 2.4 eV on Ni)", "starting_structure": "a calculated one from the Materials Project"}, "values": {"band_gap_eV": 2.57, "gap_type": null, "least_direct_gap_eV": null, "sizes_of_the_largest_moments_within_atomic_spheres_μB": {"Ni": 0.93}}, "ground_state": {"method": "r²SCAN+U", "program": "dft", "energy_above_hull_meV_per_atom": 69, "band_gap_eV": 1.71, "magnetic_order": "antiferromagnetic"}, "notes_on_the_results": {"notes": ["Whether the gap is direct is left open, since the calculated cell, of 64 atoms, is nearly 32 copies of a smaller one, whose bands it folds together.", "The remaining notes are on the crystal's structure and ground state.", "The lowest calculated mixture of competing phases rests on the fitted energy of Ni, with which that metal's compounds are usually off by 0.1 eV for each of its atoms, and seldom by over 0.3. Alloys and other metal-rich compounds of Ni are left out in r²SCAN+U, and one of them might lower the mixture."]}, "run_times": {"this_property": ["HSE06 single point with band energies (64 atoms, 12 k-points, bands at 3 k-points, spin-polarised): 87 s on 32 vCPUs (AMD EPYC)."]}}